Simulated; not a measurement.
{"property": "capture of carriers at a defect's level", "host": "Hf₀.₅Zr₀.₅O₂ in hafnia's polar orthorhombic form, with Hf and Zr in alternate (001) planes", "formula": "HfZrO4", "space_group": "Pc", "defect": "F on a site of O next to Y on a site of Hf", "symbol": "F_O–Y_Hf", "level": "(+1/0)", "lies_on": "site 2 of O's 4 kinds (2 Hf and 1 Zr at a mean 2.11 Å in the crystal)", "series": ["Capture at the levels of F_O–Y_Hf in Hf₀.₅Zr₀.₅O₂ in hafnia's polar orthorhombic form, with Hf and Zr in alternate (001) planes", "Capture at the (+1/0) level of F_O in Hf₀.₅Zr₀.₅O₂ in hafnia's polar orthorhombic form, with Hf and Zr in alternate (001) planes, alone and with a neighbouring defect", "Capture at the (+1/0) level of Y_Hf in Hf₀.₅Zr₀.₅O₂ in hafnia's polar orthorhombic form, with Hf and Zr in alternate (001) planes, alone and with a neighbouring defect"], "method": "Every value is calculated by DFT, and not measured, in our plane-wave PAW DFT code. Each is under its method's name: the screened hybrid HSE06; DD-r²SCAN, which is r²SCAN with a share of 1/ε∞ = 0.205 of unscreened exact exchange; the middle-range hybrid HISS; or plain r²SCAN, whose gap is too narrow. The cell has 144 sites, on r²SCAN's lattice, with one mean-value k-point and smooth cutoffs centred on 510 eV (HSE06 and HISS) and 570 eV (DD-r²SCAN and r²SCAN). Each charge's start came from a search of many sites, shapes and spins in r²SCAN and HSE06, on an earlier build. HSE06 relaxed those starts. To find two states that a downhill path joins, one charge's structure is then given the other charge and relaxed. Each method relaxed both states at those spins, and followed each along the line through the minima, with closed shells kept unpolarised. Lower electronic states were searched for at both minima's structures, and not at the other points. The points take a looser SCF tolerance than the default, which moved a test's energy by under 0.2 meV. Where the carrier leaves its orbital on the defect, the difference of the two curves is extended as a straight line. Levels have Kumagai and Oba's correction (Phys. Rev. B 89, 195205), and count from that method's own band edges. The ions beyond the cell are added, as a second vibration that a point charge displaces, to the relaxation energies, Huang–Rhys factors, light, barriers and cross-sections. Cross-sections follow Alkauskas, Yan and Van de Walle (Phys. Rev. B 90, 075202), on each method's anharmonic curves. All take HSE06's electron–phonon coupling with the bands within 26 meV of the edge, uncorrected for the cell's charge, and a point charge's Sommerfeld factor at HSE06's harmonic mean mass. That analysis is by our own code. There is no spin–orbit coupling, dispersion term, vibrational entropy or narrowing of the gap by vibrations.", "lab_check": {"result": "This kind missed most of the marks that were set before it was compared with measurements. Only its levels passed. The figures are HSE06's, mostly for Si, Ge and GaN, and no gate oxide or silicon nitride was checked.", "levels": "Passed in HSE06 and DD-r²SCAN, and missed in the other two. 55 of 57 were found, and missed by 0.13 eV on average (10% of the gap), and by up to 0.67. DD-r²SCAN's missed by 0.13, HISS's by 0.18 and r²SCAN's by 0.28. Differences within a host missed by 0.14 eV, which is 90% of their mean size, though those over 0.2 eV had the right sign in 93% of pairs. The only three in oxides (Ga₂O₃ and ZnO) were all about 0.4 eV too shallow (34 to 71% of their depth). HSE06's gaps of GaN and AlN are 8% too narrow, and the other hybrids' 5 to 16% too wide. Oxides' gaps may be further off.", "relaxation_energies": "Missed. 20 were too large by 0.17 eV on average (53% of the measured mean), as an offset and not a factor, and the other hybrids' were larger still. In GaN about 0.07 eV of that comes from how the measured ones are defined. Changes within a host were good to 28%, and those over 0.1 eV had the right sign in 96% of pairs. Ten phonon energies were 37% too low, largely as they leave out the ions beyond the cell.", "light": "Missed. All 16 energies were too low, by 0.45 eV on average (17%; DD-r²SCAN's missed by 12% and HISS's by 11%) and by up to 1.3 in ZnO, though changes over 0.2 eV within a host all had the right sign. Ten widths in GaN were within 11% on average, but their order was unreliable.", "cross_sections": "Missed badly. 30 of 44 got a value. The 16 that release under three times their relaxation energy were off by a median factor of 10, and by up to 10⁵. The other 14 were off by a median factor of about 6,000, and by up to 10¹⁰ or more, nearly all too low, as were all 7 at attractive centres.", "barriers": "Missed. The cross-sections' own had a value for only 11, which missed by 0.02 eV on average, or as much as their size. Of the 16 classical barriers on the curves, 8 were under 0.1 eV, and the rest were 0.12 to 2.3 eV. So a high barrier or a small cross-section here doesn't show that the real capture is slow."}, "known_error": "A random sample, of 69 levels of 25 defects, was repeated in HSE06 in a cell about twice as large, at one k-point. In gaps over 2 eV the levels moved by 0.3% of the gap on average, the relaxation energies by 1.5% of their mean and the barriers by 5% of theirs. In narrower gaps those were 1.3%, 7% and 27%, the last mostly in a few cases. Cross-sections typically moved under twofold, but at worst by over 10⁵ (in Ge). By the later, fuller set of those repeats, about one in nine distances between the minima, and one in seven Huang–Rhys factors, moved by 10% or more. Searching 26 crossings in all coordinates changed their barriers by about 20% of their mean, and lowered 5 by over 0.1 eV. In a small cell, VASP's HSE06 repeated 172 sums of the two relaxation energies to 0.3% of their mean in the wider gaps, and to 0.5% in the narrower. In one more it ended in another electronic state, and was 55% higher. A barrier that rests on an extended curve is rough. Searching 61 defects again, with three times the random moves, found a lower state at 7 of their 183 stable charges (4%).", "definitions": "Q is the mass-weighted distance along the straight line from the higher charge's minimum (x = 0) to the lower's (x = 1). A charge's relaxation energy is its energy at the other's structure above its own minimum. Its phonon energy is from the cell's curvature along Q about that minimum, and its Huang–Rhys factor counts the phonons in its relaxation. A barrier on the curves is the least classical energy at which the two states meet, with the carrier at its band's edge. Tunnelling or a crossing off the line can make a real activation energy far lower, and a repulsive centre's field adds to it. Marcus's is (released − λ)²/4λ, for the mean relaxation energy λ, where the two are within twofold. A capture is inverted if it releases more than the final charge's relaxation energy. Light's energies are vertical ones, between the level and that band's edge. They're given where they lie in the gap and both charges keep the carrier on the defect, and don't show that it glows. A width is at half height, for a Gaussian. It takes one vibration along the line for all those in the cell, and so is narrower than they would give wherever soft and stiff ones both take part. A cross-section is for direct capture by many phonons alone, into one final structure, and is the coefficient over √(3kT/m), with the density-of-states mass. It leaves out capture through excited or hydrogen-like states, other vibrations, Auger capture and light, so a real one can be far larger. The carrier is taken to be in its band, though many oxides trap holes by themselves. A host's atom between the sites, with an empty site beside it, has sometimes just swung aside by about 1 Å, with its bonds whole. A small v is a vacancy.", "notes_with_values_in_HSE06_unless_they_name_another_method": ["In this host HSE06 traps a hole with no defect, about 0.35 eV from its band's edge. So a defect binds one only by as much as its level is deeper than that.", "Some of these results are doubtful; see the notes after them."], "band_gap_eV": {"HSE06": 5.62, "DD-r²SCAN": 6.33, "HISS": 6.49, "r²SCAN": 4.47}, "level_above_valence_band_eV": {"HSE06": 0.44, "DD-r²SCAN": 0.81, "HISS": 0.91, "r²SCAN": -0.16}, "distance_between_the_minima_u½Å": {"HSE06": 2.72, "DD-r²SCAN": 2.74, "HISS": 2.82, "r²SCAN": 2.19}, "longest_move_of_an_atom_Å": {"HSE06": 0.19, "DD-r²SCAN": 0.17, "HISS": 0.18, "r²SCAN": 0.16}, "part_of_each_relaxation_energy_from_ions_beyond_the_cell_eV": 0.29, "states": [{"charge": 1, "net_spin_μB": 1, "structure_in_HSE06": "One F lies on a 3-fold site of O, with 1 Y at 2.20 Å, 1 Zr at 2.20 Å, 1 Hf at 2.23 Å and 6 O at 2.42 to 2.76 Å. One Y lies on a 7-fold site of Hf, with 1 F at 2.20 Å and 6 O at 2.20 to 2.35 Å. Those two atoms are 2.20 Å apart.", "relaxation_is_a_rough_one_from_an_extended_curve_in": "HSE06, DD-r²SCAN, HISS and r²SCAN", "relaxation_energy_eV": {"HSE06": 1.0, "DD-r²SCAN": 1.14, "HISS": 1.36, "r²SCAN": 0.76}, "phonon_energy_meV": {"HSE06": 31, "DD-r²SCAN": 33, "HISS": 34, "r²SCAN": 24}, "Huang_Rhys_factor": {"HSE06": 26.0, "DD-r²SCAN": 30.0, "HISS": 35.0, "r²SCAN": 24.0}}, {"charge": 0, "net_spin_μB": 0, "structure_in_HSE06": "One F lies on a 3-fold site of O, with 1 Y at 2.20 Å, 1 Zr at 2.21 Å, 1 Hf at 2.23 Å and 6 O at 2.42 to 2.76 Å. One Y lies on a 7-fold site of Hf, with 1 F at 2.20 Å and 6 O at 2.20 to 2.34 Å. Those two atoms are 2.20 Å apart.", "relaxation_energy_eV": {"HSE06": 1.41, "DD-r²SCAN": 1.38, "HISS": 1.46, "r²SCAN": 0.98}, "phonon_energy_meV": {"HSE06": 36, "DD-r²SCAN": 36, "HISS": 36, "r²SCAN": 35}, "Huang_Rhys_factor": {"HSE06": 35.0, "DD-r²SCAN": 34.0, "HISS": 36.0, "r²SCAN": 23.0}}], "electron_capture": {"reaction": "F_O–Y_Hf(+1) + e⁻ → F_O–Y_Hf(0)", "centre": "attractive", "energy_released_eV": {"HSE06": 5.18, "DD-r²SCAN": 5.52, "HISS": 5.58, "r²SCAN": 4.63}, "barrier_rests_on_an_extended_curve_in": "r²SCAN", "barrier_on_the_curves_eV": {"DD-r²SCAN": "over 2.5", "HISS": "over 2.5"}, "Marcus's_barrier_eV": {"HSE06": "over 2.5", "DD-r²SCAN": "over 2.5", "HISS": "over 2.5", "r²SCAN": "over 2.5"}, "emitted_light_eV": {"HSE06": 3.77, "DD-r²SCAN": 4.15, "HISS": 4.13, "r²SCAN": 3.65}, "its_width_at_0_K_eV": {"HSE06": 0.62, "DD-r²SCAN": 0.59, "HISS": 0.59, "r²SCAN": 0.57}, "doubts_on_the_cross_section": "In HSE06 the capture releases over three times its relaxation energy, where one vibration gives far too little, and other routes usually take over. An attractive centre often captures much faster through its hydrogen-like states.", "direct_multiphonon_cross_section_at_300_K_cm²": {"HSE06": "under 1e-24", "DD-r²SCAN": "under 1e-24", "HISS": "under 1e-24", "r²SCAN": "under 1e-24"}, "in_HSE06": {"coupling_eV_per_u½Å": 0.0054, "coupling_taken_at": "F_O–Y_Hf(+1)", "Sommerfeld_factor_at_300_K": 9.2}}, "hole_capture": {"reaction": "F_O–Y_Hf(0) + h⁺ → F_O–Y_Hf(+1)", "centre": "neutral", "energy_released_eV": {"HSE06": 0.44, "DD-r²SCAN": 0.81, "HISS": 0.91, "r²SCAN": -0.16}, "barrier_rests_on_an_extended_curve_in": "DD-r²SCAN, HISS and r²SCAN", "barrier_on_the_curves_eV": {"DD-r²SCAN": 0.03, "HISS": 0.04}, "Marcus's_barrier_eV": {"HSE06": 0.12, "DD-r²SCAN": 0.04, "HISS": 0.04, "r²SCAN": 0.31}, "absorbed_light_that_frees_the_carrier_eV": {"HSE06": 1.85, "DD-r²SCAN": 2.18, "HISS": 2.37, "r²SCAN": 0.81}, "direct_multiphonon_cross_section_at_300_K_cm²": {"HSE06": 1.1e-15, "DD-r²SCAN": 1.4e-14, "HISS": 9.1e-15, "r²SCAN": 2.4e-19}, "its_range_among_the_hybrids_in_decades": 1.1, "in_HSE06": {"coupling_eV_per_u½Å": 0.042, "coupling_taken_at": "F_O–Y_Hf(+1)", "Sommerfeld_factor_at_300_K": 1.0, "coefficient_at_300_K_cm³_per_s": 8e-09, "cross_section_cm²": {"150 K": 4.6e-16, "450 K": 1.8e-15}, "its_activation_energy_near_300_K_eV": 0.04}}, "agreement_between_methods": {"the_level_lies": {"in the gap's lower half": "HSE06, DD-r²SCAN and HISS", "outside the gap": "r²SCAN"}, "the_lower_barrier_on_the_curves_is": {"the hole's": "HSE06, DD-r²SCAN, HISS and r²SCAN"}, "the_electron's_capture_is": {"inverted": "HSE06, DD-r²SCAN, HISS and r²SCAN"}, "the_hole's_capture_is": {"not inverted": "HSE06, DD-r²SCAN, HISS and r²SCAN"}, "range_of_λ_among_the_hybrids_as_percent_of_its_mean": 15}, "atoms_in_HSE06": {"orbital_that_takes_the_carrier": "By Löwdin's projections at x = 0.5 and one k-point, which can make like atoms differ, it has 48% on O6 (mostly p) and 26% on O11 (mostly p), and 7% on the half of the atoms that is furthest from the defect.", "bonds_and_near_distances_that_change_most_Å_from_+1_to_0": ["O6–O11 2.34 → 2.69", "O11–Zr4 2.348 → 2.152", "Zr3–O6 2.123 → 1.995", "Zr3–O13 2.146 → 2.244", "O6–Y1 2.348 → 2.257", "Zr2–O6 2.173 → 2.097", "Zr2–O12 2.200 → 2.269"], "columns": "atom | place at x = 0, in Å from the defect's middle | move to x = 1, in Å | moments at x = 0 and 1, in μB | Bader charges likewise", "nearest_atoms": ["F1 | -0.46 0.92 -0.39 | 0.00 0.00 0.01 | 0.00 0.00 | -0.83 -0.83", "Y1 | 0.46 -0.92 0.39 | -0.01 0.02 0.05 | 0.01 0.00 | 2.29 2.28", "O1 | -0.98 -1.91 1.74 | -0.03 -0.02 0.00 | 0.01 0.00 | -1.39 -1.39", "Zr1 | 0.15 1.92 -2.26 | -0.01 0.01 0.00 | 0.00 0.00 | 2.75 2.74", "O2 | 1.58 -2.30 -0.93 | 0.00 0.01 0.01 | 0.00 0.00 | -1.40 -1.40", "Hf1 | -2.28 1.92 0.41 | -0.01 0.00 0.01 | 0.00 0.00 | 2.79 2.78", "O3 | 2.19 0.24 -0.45 | 0.03 -0.01 0.04 | 0.01 0.00 | -1.37 -1.38", "O4 | 1.72 -2.24 1.72 | 0.01 -0.01 0.00 | 0.00 0.00 | -1.39 -1.39", "O5 | -1.20 -1.88 -0.91 | 0.00 0.00 0.00 | 0.00 0.00 | -1.39 -1.39", "O6 | 1.15 0.29 2.27 | -0.14 -0.10 0.06 | 0.59 0.00 | -0.99 -1.37", "O7 | -1.17 3.18 -0.88 | -0.01 0.00 -0.01 | 0.00 0.00 | -1.38 -1.39", "O8 | -3.03 0.19 -0.34 | -0.01 0.01 0.00 | 0.00 0.00 | -1.38 -1.38", "O9 | -1.52 0.80 2.10 | -0.10 0.02 0.01 | 0.04 0.00 | -1.37 -1.38", "O10 | -1.64 0.86 -2.85 | 0.00 0.01 -0.01 | 0.00 0.00 | -1.36 -1.37", "Zr2 | 2.78 -0.94 3.00 | -0.05 0.12 -0.04 | -0.01 0.00 | 2.73 2.74", "Zr3 | 0.06 1.97 2.96 | 0.04 -0.12 -0.02 | 0.00 0.00 | 2.74 2.73", "O11 | 3.44 0.81 2.16 | 0.17 0.04 0.02 | 0.29 0.00 | -1.20 -1.37", "O12 | 1.47 -2.21 4.24 | 0.00 0.00 0.01 | 0.00 0.00 | -1.39 -1.39", "O13 | -1.17 3.23 4.20 | 0.00 -0.01 0.00 | 0.00 0.00 | -1.39 -1.39", "O14 | 6.16 0.17 2.20 | 0.07 -0.01 -0.01 | 0.01 0.00 | -1.36 -1.37", "Zr4 | 5.37 1.88 2.94 | -0.01 -0.03 -0.03 | 0.01 0.00 | 2.74 2.74"]}, "curves_in_HSE06": {"columns": "x | Q in u½Å | the cell's energy in eV above its own minimum, of F_O–Y_Hf(+1) | of F_O–Y_Hf(0). Brackets mark a point that the curve leaves out, as one charge's electrons are changing their state there or before it, and a dash one that wasn't obtained.", "points": ["-1.59 | -4.32 | 2.626 | 7.794", "-1.20 | -3.25 | 1.419 | 5.575", "-0.80 | -2.19 | 0.615 | 3.721", "-0.41 | -1.12 | 0.154 | 2.256", "0.00 | 0.00 | 0.000 | 1.126", "0.25 | 0.68 | 0.053 | 0.633", "0.50 | 1.36 | 0.202 | 0.281", "0.75 | 2.04 | 0.418 | 0.070", "1.00 | 2.72 | (0.549) | 0.000", "1.35 | 3.67 | (0.677) | 0.142", "1.72 | 4.68 | (1.111) | 0.604", "2.10 | 5.70 | (1.883) | 1.408", "2.48 | 6.74 | (3.052) | 2.612"]}, "host_crystal": {"primitive_cell_Å": ["0.0000 5.0511 0.0000", "-0.0077 0.0000 5.0781", "5.2654 0.0000 -0.0080"], "supercell_matrix": [[-2, 1, -1], [1, -2, -1], [-1, -2, 1]], "nearest_image_Å": 12.5, "means_over_directions_in_r²SCAN": {"optical_permittivity": 4.88, "static_permittivity": 23.6, "mean_longitudinal_optical_phonon_meV": 83}, "masses_of_one_band_and_valley_in_HSE06": {"electron": {"density_of_states": 1.8, "harmonic_mean": 1.8}, "hole": {"density_of_states": 2.5, "harmonic_mean": 1.7}}}, "notes_on_the_results": {"notes_with_values_in_HSE06_unless_they_name_another_method": ["The search for starts, in HSE06 or r²SCAN, met a state well under its own lowest F_O–Y_Hf(+1), at this charge or another, in which the host had rearranged further or another defect had formed. That state wasn't taken as a start.", "In r²SCAN the level lies outside the gap, so one of the two charges would give up its carrier to a band.", "With no defect, this host traps two holes in HSE06 as an O–O bond, and this level is little deeper than that, if at all. "]}, "run_times": ["HSE06 relaxation and search for lower electronic states in our DFT code, 3 runs (144 atoms): 27 to 39 s each on one H100.", "HSE06 in our DFT code: both charges' relaxations, the points of both curves, and the searches for lower electronic states (144 atoms): 262 s on one H100.", "HSE06 relaxation of the perfect supercell, and band edges in the primitive cell, in our DFT code (144 atoms): 24 s on one H200.", "HSE06 electron–phonon couplings with the band edges in our DFT code (144 atoms): 105 s on one H100.", "DD-r²SCAN in our DFT code: both charges' relaxations, the points of both curves, and the searches for lower electronic states (144 atoms): 417 s on one H100.", "DD-r²SCAN relaxation of the perfect supercell, and band edges in the primitive cell, in our DFT code (144 atoms): 31 s on one H200.", "HISS in our DFT code: both charges' relaxations, the points of both curves, and the searches for lower electronic states (144 atoms): 329 s on one H100.", "HISS relaxation of the perfect supercell, and band edges in the primitive cell, in our DFT code (144 atoms): 34 s on one H200.", "r²SCAN in our DFT code: both charges' relaxations, the points of both curves, and the searches for lower electronic states (144 atoms): 1,322 s on 32 vCPUs (Intel Xeon 6975P-C).", "r²SCAN relaxation of the perfect supercell, and band edges in the primitive cell, in our DFT code (144 atoms): 30 s on 32 vCPUs (AMD EPYC)."]}